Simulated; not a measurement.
{"formula": "Zr3Ru4Ga", "space_group": "P4/mmm", "property": "relaxed structure and formation energy", "method": {"name": "r²SCAN", "program": "dft", "known_error": "On alloys and other crystals with few anions or none in our tests, it missed measured formation enthalpies by 0.05 eV per atom and volumes by 1.5% on average. Its competing phases and elements may have used any of our builds. Put on one zero, their energies agreed within 0.13 meV per atom in nine of ten, but about one magnetic run in fifty ended in another state."}, "notes": ["A learned potential took the relaxation's first steps, and DFT finished it. No distortion of lower symmetry was looked for, except any that an order of spins or orbitals brings, so the crystal may be unstable against one.", "The hull is built from a list of measured and predicted phases of these elements, in the same method. Most of those were relaxed by a learned potential and then loosely by DFT, which in a few left the potential's cell as it was.", "In our tests the cohesive energies of 22 transition metals missed by 0.4 eV per atom on average, and a compound carries its elements' errors in proportion.", "The states at the Fermi level are averaged over about 0.1 eV.", "A label such as Zr1 counts that element's sites, in the structure's order.", "The formation energy is relative to ω-Zr (lower in r²SCAN than its usual form), hcp Ru and α-Ga."], "values": {"formation_energy_eV_per_atom": -0.656, "energy_above_hull_meV_per_atom": 27, "cohesive_energy_eV_per_atom": 6.29, "band_gap_eV": 0.0, "states_at_fermi_level_per_eV_per_atom": 0.23, "unenhanced_sommerfeld_coefficient_mJ_per_K2_per_mol_of_atoms": 0.55, "density_g_per_cm3": 9.47, "volume_Å3_per_atom": 16.39, "magnetic_order": "none", "dimensions_of_bonding": 3, "is_polar": false, "nearest_neighbours_Å": {"Ru–Ga": 2.69, "Zr–Ru": 2.76}, "neighbours": {"Zr1": "8 Ru at 2.80 Å and 6 Zr (4 at 3.23 and 2 at 3.31 Å)", "Zr2": "8 Ru (4 at 2.76 and 4 at 2.84 Å), 1 Ga at 2.98 Å and 5 Zr (4 at 3.23 and 1 at 3.31 Å)", "Ru1": "8 Zr (4 at 2.80 and 4 at 2.84 Å) and 6 Ru (4 at 3.23, 1 at 3.24 and 1 at 3.25 Å)", "Ru2": "4 Ga at 2.69 Å, 4 Zr at 2.76 Å and 6 Ru (1 at 2.86, 4 at 3.23 and 1 at 3.25 Å)", "Ga": "8 Ru at 2.69 Å and 2 Zr at 2.98 Å"}, "shortest_distances_of_other_pairs_Å": {"Ga–Ga": 3.23}, "lowest_mixture_of_other_formulas": [{"formula": "Zr5Ru6Ga", "space_group": "Immm", "share_of_atoms": 0.75, "formation_energy_eV_per_atom": -0.696, "structure_is_by_analogy": true}, {"formula": "Ru2ZrGa", "space_group": "Fm-3m", "share_of_atoms": 0.25, "formation_energy_eV_per_atom": -0.598, "structure_is_from": "the Materials Project"}], "energy_above_that_mixture_meV_per_atom": 15}, "structure": {"cell": {"a": 3.226, "c": 12.593}, "sites": [["Zr", "1a", 0, 0, 0], ["Zr", "2g", 0, 0, 0.2632], ["Ru", "2h", 0.5, 0.5, 0.1287], ["Ru", "2h", 0.5, 0.5, 0.3866], ["Ga", "1b", 0, 0, 0.5]], "relaxed_in": "r²SCAN", "before_relaxation": {"source": "a calculated one from the Alexandria database", "space_group": "P4/mmm", "cell": {"a": 3.25, "c": 12.671}, "sites": [["Zr", "1a", 0, 0, 0], ["Zr", "2g", 0, 0, 0.2632], ["Ru", "2h", 0.5, 0.5, 0.1287], ["Ru", "2h", 0.5, 0.5, 0.3862], ["Ga", "1b", 0, 0, 0.5]]}}, "notes_on_the_results": {"notes": ["The crystal lies 27 meV per atom above another structure of this formula, one built by analogy with a form of Zr₃Ru₄In, in space group R-3m. That structure has a formation energy of −0.683 eV per atom and 16.3 Å³ per atom, and is listed with 8 atoms in its primitive cell. On its own mesh of k-points, that structure's gap is zero in r²SCAN.", "The relaxed crystal is itself among the listed phases, one from Alexandria.", "No lower state came from starting with parallel spins."]}, "run_times": {"relaxation_and_ground_state": ["The learned potential PET-MAD, first guess at the structure, which DFT may not use (8 atoms): 16 s on 4 vCPUs (AMD EPYC).", "r²SCAN single point, 5 runs (8 atoms): from 8 s (256 k-points, light settings) to 15 s (676 k-points) on 4 vCPUs (AMD EPYC), summing to 58 s.", "r²SCAN relaxation (8 atoms, 256 k-points, 6 steps): 15 s on 4 vCPUs (AMD EPYC).", "r²SCAN single point with band energies (8 atoms, 324 k-points, bands at 168 k-points): 15 s on 4 vCPUs (AMD EPYC).", "Together these used 6.9 vCPU-minutes."]}}